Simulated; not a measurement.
{"formula": "Nd5Ir3", "space_group": "P4/ncc", "property": "Bader charges", "method": {"name": "r²SCAN, with Bader's analysis of the density", "program": "our DFT code", "known_error": "In our tests on ten compounds of lanthanides with 4f in the core, our DFT code's charge on the lanthanide was 0.03 to 0.08 e higher than VASP's, and no other element's differed by more."}, "notes": ["Sites are numbered by element in the order of the structure's list, and are given only where an element's atoms differ by 0.05 e or more.", "A Bader charge is not an oxidation state: in a salt it's usually smaller, and in an alloy it also counts how the atoms share the space.", "Our own script averages the atoms' charges, and gives any maximum of the density on a bond between two like atoms of a non-metal or metalloid to those atoms.", "Electrons between the atoms, as in an electride, count as an atom's unless the density has a maximum there.", "The values leave out spin–orbit coupling.", "The remaining notes are on the crystal's structure and ground state.", "Nd is calculated as trivalent, with its 4f electrons held in the core, so their moment and levels are left out. Its PAW file is pslibrary's, regenerated with an added f projector that was set by agreement with VASP.", "The ground state's values with spin–orbit coupling are our DFT code's without it, plus the changes that VASP finds in r²SCAN, since our DFT code can't add it with our PAW files that hold 4f electrons in the core."], "structure": {"origin_choice": 2, "cell": {"a": 11.225, "c": 6.566}, "sites": [["Nd", "4b", 0.75, 0.25, 0], ["Nd", "16g", 0.0427, 0.1592, 0.1119], ["Ir", "4c", 0.25, 0.25, 0.3731], ["Ir", "8f", 0.0965, 0.9035, 0.25]], "relaxed_in": "r²SCAN", "starting_structure": "a calculated one from the Materials Project"}, "values": {"mean_charges_e": {"Nd": 1.29, "Ir": -2.15}, "charges_of_unlike_sites_e": {"Nd1": 1.09, "Nd2": 1.34, "Ir1": -1.84, "Ir2": -2.31}, "mean_basin_volumes_Å3": {"Nd": 21.7, "Ir": 32.7}}, "ground_state": {"method": "r²SCAN", "program": "our DFT code", "energy_above_hull_meV_per_atom": 0, "magnetic_order_without_4f_moments": "none"}, "run_times": {"this_property": ["Our DFT code, r²SCAN single point with Bader charges (32 atoms, 128 k-points): 37 s on 16 vCPUs (AMD EPYC)."]}}